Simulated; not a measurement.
{"formula": "Hf4GeAs7", "space_group": "Pm", "property": "relaxed structure and formation energy", "method": {"name": "r²SCAN", "program": "dft", "known_error": "On compounds other than oxides and halides in our tests, it missed measured formation enthalpies by 0.06 eV per atom and volumes by 1.6% on average. Its competing phases and elements may have used any of our builds. Put on one zero, their energies agreed within 0.13 meV per atom in nine of ten, but about one magnetic run in fifty ended in another state."}, "notes": ["A learned potential took the relaxation's first steps, and DFT finished it. No distortion of lower symmetry was looked for, except any that an order of spins or orbitals brings, so the crystal may be unstable against one.", "The values with spin–orbit coupling rest on a further run, with no atom moved. All the others leave it out.", "The hull is built from a list of measured and predicted phases of these elements, in the same method. Most of those were relaxed by a learned potential and then loosely by DFT, which in a few left the potential's cell as it was.", "In our tests the cohesive energies of 22 transition metals missed by 0.4 eV per atom on average, and a compound carries its elements' errors in proportion.", "The states at the Fermi level are averaged over about 0.1 eV.", "A label such as Hf1 counts that element's sites, in the structure's order.", "The formation energy is relative to hcp Hf, diamond Ge and black As (not its usual form).", "Our list of phases has no other structure of this formula, so none was compared."], "values": {"formation_energy_eV_per_atom": -0.818, "energy_above_hull_meV_per_atom": 5, "cohesive_energy_eV_per_atom": 4.94, "band_gap_eV": 0.0, "states_at_fermi_level_per_eV_per_atom": 0.17, "unenhanced_sommerfeld_coefficient_mJ_per_K2_per_mol_of_atoms": 0.41, "density_g_per_cm3": 9.71, "volume_Å3_per_atom": 18.69, "magnetic_order": "none", "formation_energy_with_spin_orbit_eV_per_atom": -0.816, "band_gap_with_spin_orbit_eV": 0.0, "states_at_fermi_level_with_spin_orbit_per_eV_per_atom": 0.18, "dimensions_of_bonding": 3, "is_polar": true, "nearest_neighbours_Å": {"Ge–As": 2.55, "As–As": 2.57, "Hf–As": 2.75, "Hf–Ge": 2.76}, "neighbours": {"Hf1 and Hf2": "8 As at 2.79 to 2.96 Å and 1 Ge at 2.76 to 2.88 Å", "Hf3": "9 As at 2.79 to 2.99 Å", "Hf4": "7 As at 2.75 to 2.97 Å and 2 Ge at 2.81 Å", "Ge": "4 As (2 at 2.55 and 2 at 2.81 Å) and 4 Hf (1 at 2.76, 2 at 2.81 and 1 at 2.88 Å)", "As1, As2 and As5": "5 Hf at 2.79 to 2.99 Å and 2 As at 2.87 to 2.95 Å", "As3": "4 As (2 at 2.57 and 2 at 2.87 Å) and 4 Hf (1 at 2.79, 2 at 2.82 and 1 at 2.88 Å)", "As4": "2 Ge at 2.55 Å, 4 Hf (3 at 2.79 and 1 at 2.82 Å) and 2 As at 2.95 Å", "As6": "4 As (2 at 2.57 and 2 at 2.89 Å) and 4 Hf (1 at 2.75, 2 at 2.79 and 1 at 2.87 Å)", "As7": "2 Ge at 2.81 Å and 5 Hf (2 at 2.82, 2 at 2.85 and 1 at 2.97 Å)"}, "shortest_distances_of_other_pairs_Å": {"Hf–Hf": 3.67, "Ge–Ge": 3.67}, "lowest_mixture_of_other_formulas": [{"formula": "HfAs2", "space_group": "Pnma", "share_of_atoms": 0.75, "formation_energy_eV_per_atom": -0.842, "structure_is_from": "the Materials Project"}, {"formula": "HfAs", "space_group": "P6_3/mmc", "share_of_atoms": 0.167, "formation_energy_eV_per_atom": -1.151, "structure_is_from": "the Materials Project"}, {"formula": "Ge", "share_of_atoms": 0.083}], "energy_above_that_mixture_meV_per_atom": 5}, "structure": {"cell": {"a": 6.76, "b": 3.67, "c": 9.04, "beta": 90}, "sites": [["Hf", "1a", 0, 0, 0], ["Hf", "1a", 0.4949, 0, 0.819], ["Hf", "1b", 0.0417, 0.5, 0.4949], ["Hf", "1b", 0.5423, 0.5, 0.3244], ["Ge", "1a", 0.3966, 0, 0.1151], ["As", "1a", 0.3516, 0, 0.5118], ["As", "1a", 0.8521, 0, 0.3081], ["As", "1a", 0.8907, 0, 0.7024], ["As", "1b", 0.1604, 0.5, 0.1994], ["As", "1b", 0.1845, 0.5, 0.8082], ["As", "1b", 0.6506, 0.5, 0.6172], ["As", "1b", 0.6786, 0.5, 0.0114]], "relaxed_in": "r²SCAN", "before_relaxation": {"source": "a guess, made by putting other elements into another crystal's structure, and relaxing or resizing it with learned potentials", "space_group": "Pm", "cell": {"a": 6.776, "b": 3.677, "c": 9.061, "beta": 90.26}, "sites": [["Hf", "1a", 0, 0, 0], ["Hf", "1a", 0.4974, 0, 0.8174], ["Hf", "1b", 0.0437, 0.5, 0.4919], ["Hf", "1b", 0.5468, 0.5, 0.3229], ["Ge", "1a", 0.4006, 0, 0.1125], ["As", "1a", 0.3526, 0, 0.5074], ["As", "1a", 0.8518, 0, 0.3085], ["As", "1a", 0.8935, 0, 0.7017], ["As", "1b", 0.1673, 0.5, 0.1986], ["As", "1b", 0.1869, 0.5, 0.8098], ["As", "1b", 0.6531, 0.5, 0.6164], ["As", "1b", 0.6837, 0.5, 0.0087]]}}, "notes_on_the_results": {"notes": ["Through its 7 to 9 As, each Hf shares faces with 2 to 4 Hf, edges with 6 to 8 Hf and 0 to 2 Ge, and corners with 4 to 8 Hf and 0 to 4 Ge. Through its 4 As, Ge shares edges with 5 Hf and 2 Ge, and corners with 8 Hf.", "The relaxed crystal is itself among the listed phases, one built by analogy with a form of Hf₄GeSb₇.", "No lower state came from starting with parallel spins."]}, "run_times": {"relaxation_and_ground_state": ["The learned potential PET-MAD, first guess at the structure, which DFT may not use (12 atoms): 11 s on 4 vCPUs (Intel Xeon).", "r²SCAN single point, 2 runs (12 atoms): 24 s (144 k-points, light settings) and 25 s (36 k-points, spin-polarised) on 4 vCPUs (AMD EPYC).", "r²SCAN single point, 3 runs (12 atoms): from 18 s to 23 s (both of those: 144 k-points, spin-polarised, light settings) on 16 vCPUs (AMD EPYC), summing to 63 s.", "r²SCAN relaxation (12 atoms, 168 k-points, 7 steps): 29 s on 16 vCPUs (AMD EPYC).", "r²SCAN single point with band energies (12 atoms, 192 k-points, bands at 288 k-points): 33 s on 16 vCPUs (AMD EPYC).", "r²SCAN single point with density of states (12 atoms, 96 k-points, 768-point k-mesh for the density of states): 28 s on 16 vCPUs (AMD EPYC).", "r²SCAN+SOC single point with density of states (12 atoms, 96 k-points, 768-point k-mesh for the density of states): 2.0 min on 16 vCPUs (AMD EPYC).", "Together these used 77 vCPU-minutes."]}}